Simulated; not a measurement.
{"formula": "RbP3O8", "space_group": "P-3", "property": "effective masses", "method": {"name": "r²SCAN without spin–orbit coupling or phonons, as the bare bands' conductivity masses, averaged over each edge's carriers at 300 K", "program": "The DFT code and BoltzTraP2 26.3.1", "known_error": "We have no test on bands as narrow as its holes', whose masses depend strongly on the functional, and whose real carriers often hop as small polarons, while in our tests the electrons' masses of 12 semiconductors were 8% off HSE06's."}, "notes": ["A carrier's mass is the harmonic mean over directions.", "The distance to the next band is the least at one k-point, among the states within 0.1 eV of the edge.", "The remaining notes are on the crystal's structure and ground state.", "The gap in r²SCAN is typically 20 to 30% too narrow, by our tests."], "structure": {"cell": {"a": 4.534, "c": 8.762}, "sites": [["Rb", "1a", 0, 0, 0], ["P", "1b", 0, 0, 0.5], ["P", "2d", "1/3", "2/3", 0.3222], ["O", "2d", "1/3", "2/3", 0.1536], ["O", "6g", 0.0449, 0.3216, 0.3866]], "relaxed_in": "r²SCAN", "starting_structure": "a calculated one from the Open Quantum Materials Database"}, "values": {"electron_mass_mₑ": 0.62, "electron_masses_by_direction_mₑ": {"in the ab plane": 0.64, "along c": 0.58}, "electron_density_of_states_mass_mₑ": 0.6, "effective_density_of_conduction_states_at_300_K_per_cm3": 1.2e+19, "conduction_bottom_at": "Γ", "distance_to_the_next_conduction_band_eV": 1.94, "hole_mass_mₑ": 3.6, "hole_masses_by_direction_mₑ": {"in the ab plane": 4.0, "along c": 3.0}, "hole_density_of_states_mass_mₑ": 5.2, "effective_density_of_valence_states_at_300_K_per_cm3": 3e+20, "valence_top_at": "A", "distance_to_the_next_valence_band_eV": 0.0}, "ground_state": {"method": "r²SCAN", "program": "dft", "energy_above_hull_meV_per_atom": 0, "magnetic_order": "none"}, "notes_on_the_results": {"notes": ["Two bands meet at the valence top, to within 5 meV."]}, "run_times": {"this_property": ["r²SCAN single point with band energies, 2 runs (12 atoms, 75 k-points): 8 s (bands at 85 k-points) and 9 s (bands at 68 k-points) on 4 vCPUs (AMD EPYC).", "r²SCAN single point with band energies, 3 runs (12 atoms, 75 k-points): from 4 s (bands at 135 k-points) to 9 s (bands at 320 k-points) on 16 vCPUs, summing to 19 s.", "BoltzTraP2, band interpolation and Boltzmann transport (12 atoms, 5 bands, 252 irreducible k-points): 6 s on 4 vCPUs (Intel Xeon).", "Together these used 6.6 vCPU-minutes."]}}